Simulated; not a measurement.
{"formula": "Ti9C2N4", "space_group": "P-3c1", "property": "Bader charges", "method": {"name": "r²SCAN, with Bader's analysis of the density", "program": "our DFT code", "known_error": "In our tests on over 100 crystals, our DFT code's and VASP's mean charges of an element differed by 0.01 e in the median, and by about 0.3 e at most, in perchlorates, where our DFT code's match a calculation with all the electrons."}, "notes": ["A Bader charge is not an oxidation state: in a salt it's usually smaller, and in an alloy it also counts how the atoms share the space.", "Our own script averages the atoms' charges, and gives any maximum of the density on a bond between two like atoms of a non-metal or metalloid to those atoms.", "Electrons between the atoms, as in an electride, count as an atom's unless the density has a maximum there."], "structure": {"cell": {"a": 5.211, "c": 14.526}, "sites": [["Ti", "6f", 0.3257, 0, 0.25], ["Ti", "12g", 0.0112, 0.3493, 0.5839], ["C", "4c", 0, 0, 0.1584], ["N", "4d", "1/3", "2/3", 0.1735], ["N", "4d", "1/3", "2/3", 0.4927]], "relaxed_in": "r²SCAN", "starting_structure": "a calculated one from the Alexandria database"}, "values": {"mean_charges_e": {"Ti": 1.35, "C": -2.2, "N": -1.93}, "mean_basin_volumes_Å3": {"Ti": 10.7, "C": 13.9, "N": 11.8}}, "ground_state": {"method": "r²SCAN", "program": "our DFT code", "energy_above_hull_meV_per_atom": 104, "magnetic_order": "none"}, "run_times": {"this_property": ["Our DFT code, r²SCAN single point with Bader charges (30 atoms, 400 k-points): 30 s on 16 vCPUs (AMD EPYC)."]}}